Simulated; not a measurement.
{"property": "hyperfine couplings of a paramagnetic defect, as ESR and ENDOR would see them", "host": "wurtzite GaN", "formula": "GaN", "defect": "Be on a site of Ga next to F on a site of N", "symbol": "Be_Ga–F_N", "charge": 0, "spin_S": "1/2", "method": "Every coupling is calculated by DFT, and not measured, in the plane-wave PAW program VASP 6.6.1 (a patched build), with the tensors as in Szász, Hornos, Marsman and Gali (Phys. Rev. B 88, 075202). Each is under its method's name: the screened hybrid HSE06; DD-PBE0, an unscreened hybrid with a share of 1/ε∞ = 0.184 of exact exchange (with ε∞ from r²SCAN in our DFT code); the meta-GGA r²SCAN; or the GGA PBEsol. With less exact exchange a trapped carrier tends to spread further. The cell has 156 sites, on r²SCAN's lattice from our DFT code, with one mean-value k-point, a cutoff of 405 eV and the PAW files Be_sv, F, Ga_d_GW and N. The starting structure and the spin came from an earlier search over sites, shapes and spins, in r²SCAN and HSE06 in our DFT code. HSE06 relaxed it at that spin, aiming at forces under 0.05 eV/Å. Each method was then made self-consistent at that one structure and spin, from HSE06's orbitals. To show the one k-point's error, which is probably smaller in the hybrids, PBEsol was also run on a 2×2×2 Monkhorst–Pack mesh. The contact term includes VASP's perturbative term for the core's polarisation at F and N, which VASP finds with a GGA's potential in every method. It leaves out the frozen core's polarisation at Ga. The calculation is scalar-relativistic, with no spin–orbit coupling, and so has no g shift and no orbital term. It has no vibrations either. Nuclear spins, moments and abundances are from EasySpin's table, after Stone (IAEA INDC(NDS)-0658 and 0650).", "lab_check": "For nuclei other than transition-metal guests' own, the method passed its check against 73 measured couplings of 45 centres: HSE06's median error in a coupling's size was 7%, with 65 within 30%. DD-PBE0's was 7%, r²SCAN's 10% and PBEsol's 19%. HSE06's median error in 16 measured quadrupole couplings' sizes was 8%, and 58 of 71 centres had the point group of their source's model. Signs weren't checked, and many of the measured values were read from abstracts or from others' tables. Another 8 measured centres have no finished calculation.", "known_error": "In tests in HSE06 on a few centres, the largest coupling of the atom with the most spin changed by up to 7% in a cell twice as large (5 centres, in SiC, AlN, Si₃N₄ and HfO₂), by up to 3% with a higher cutoff and finer grids (9 centres), and by under 1% when relaxed further (10). In the first two of those tests, weaker couplings changed by up to 11% and 6%. All of those were at the Γ point. For five more centres in smaller cells of InGaZnO₄, In₂O₃ and ZnO, three of them at a mean-value point, the higher cutoff and finer grids changed none by over 4%. In narrower gaps the spin reaches further, and the errors are larger: for Se⁺ in Si, in PBEsol, 512 sites on a mesh changed the nearest Si's coupling by about 20%, and a weaker one by over a factor of two. Each PAW file was tested on a few small radicals or free ions, against all-electron X2C in PySCF in the same functional, with the coupling's operator by our own code. Each isotope below has VASP's error in a for the worst test with s-like spin, and for the worst with pure p or d spin, whose a comes from polarisation alone, where there was such a test. Those errors are percentages of the all-electron HSE06 value, and a positive one lies on the side away from zero. With p or d spin, much of r²SCAN's and PBEsol's difference from HSE06 in a is this error in the core's treatment, so b and the atoms' spins compare the functionals more fairly. The field gradients weren't tested in that way. Quadrupole couplings of B, Zn, Ga, Ge and In may be somewhat off. Searching 61 defects again, with three times the random moves, found a lower state at 7 of their 183 stable charges (4%).", "definitions": "Couplings are for H = S·A·I, with the state's whole spin S, and include the sign of the isotope's magnetic moment. The isotropic part a is the contact term. The axial part b is half of the dipolar principal value of largest size, so an axial tensor has a + 2b along its axis and a − b across it. At g = 2, 28.0 MHz splits a line by 1 mT. Vzz is the electric field gradient's principal value of largest size, and η is |Vxx − Vyy|/|Vzz|. In the methods other than HSE06, b and Vzz are from the principal values whose axes lie nearest to HSE06's. An atom's spin is the net spin, in electrons, of all the space that is nearer to it than to any other atom, so a vacancy's is shared among its neighbours. The parts by angular momentum are those within its PAW sphere, which misses much of a diffuse orbital and can take in some of a neighbour's. Places are in Å from the defect's middle. They and the axes are in the Cartesian frame of the primitive cell below. A small v is a vacancy.", "notes": ["In the search this charge was never the lowest, at any Fermi level in the gap, so it would be seen only out of equilibrium, as after light or irradiation.", "The quadrupole coupling of Be may be somewhat too large, through its PAW file.", "In r²SCAN the a of Be is a little rough. "], "structure_in_HSE06": {"in_words": "One Be lies on a 4-fold site of Ga, with 1 F at 1.74 Å and 3 N at 1.75 to 1.80 Å. One F lies 0.59 Å from a 4-fold site of N, with 1 Be at 1.74 Å, 3 Ga at 2.05 to 2.44 Å and 1 N at 2.65 Å. Those two atoms are 1.74 Å apart.", "atoms_as_element_x_y_z_spin": ["Be -0.67 0.37 0.41 0.00", "F 0.67 -0.37 -0.41 0.13", "N -0.50 2.00 -0.21 0.00", "N -1.99 -0.60 -0.21 0.00", "N -0.46 0.25 2.19 0.00", "Ga 1.11 -0.66 -2.40 0.02", "Ga 2.83 0.20 0.44 0.22", "Ga 1.23 -2.58 0.44 0.22"]}, "spin_on_all_atoms_by_element": {"HSE06": {"Be": 0.01, "F": 0.13, "Ga": 0.52, "N": 0.34}, "DD-PBE0": {"Be": 0.01, "F": 0.13, "Ga": 0.52, "N": 0.35}, "r²SCAN": {"Be": 0.0, "F": 0.12, "Ga": 0.51, "N": 0.36}, "PBEsol": {"Be": 0.01, "F": 0.12, "Ga": 0.49, "N": 0.38}, "PBEsol on the mesh": {"Be": 0.01, "F": 0.12, "Ga": 0.49, "N": 0.38}}, "isotopes": {"¹⁹F": {"I": "1/2", "γ/2π_MHz/T": 40.078, "natural_abundance_percent": 100.0, "tests_on_radicals": {"with s-like spin": {"all_electron_a_in_HSE06_MHz": 999, "VASP's_error_percent": {"HSE06": -1, "r²SCAN": 7, "PBEsol": 0}}, "with pure p spin": {"all_electron_a_in_HSE06_MHz": 153, "VASP's_error_percent": {"HSE06": 32, "r²SCAN": 205, "PBEsol": 59}}, "VASP's_error_in_b_in_HSE06_percent": 1}}, "⁹Be": {"I": "3/2", "γ/2π_MHz/T": -5.983, "Q_barn": 0.0529, "natural_abundance_percent": 100.0, "tests_on_radicals": {"with s-like spin": {"all_electron_a_in_HSE06_MHz": -180, "VASP's_error_percent": {"HSE06": 0, "r²SCAN": -8, "PBEsol": 1}}, "VASP's_error_in_b_in_HSE06_percent": -4}}, "⁶⁹Ga": {"I": "3/2", "γ/2π_MHz/T": 10.248, "Q_barn": 0.171, "natural_abundance_percent": 60.108, "tests_on_radicals": {"with s-like spin": {"all_electron_a_in_HSE06_MHz": 1783, "VASP's_error_percent": {"HSE06": -1, "r²SCAN": -3, "PBEsol": 0}}, "with pure p spin": {"all_electron_a_in_HSE06_MHz": -310, "VASP's_error_percent": {"HSE06": 22, "r²SCAN": 31, "PBEsol": 5}}, "VASP's_error_in_b_in_HSE06_percent": -2}}, "¹⁴N": {"I": "1", "γ/2π_MHz/T": 3.078, "Q_barn": 0.02044, "natural_abundance_percent": 99.632, "tests_on_radicals": {"with s-like spin": {"all_electron_a_in_HSE06_MHz": 127, "VASP's_error_percent": {"HSE06": 2, "r²SCAN": 13, "PBEsol": 5}}, "with pure p spin": {"all_electron_a_in_HSE06_MHz": 26.2, "VASP's_error_percent": {"HSE06": 6, "r²SCAN": 67, "PBEsol": 22}}, "VASP's_error_in_b_in_HSE06_percent": 3}}}, "about_the_shells": "No symmetry was imposed on the runs. The approximate point group has those of the crystal's operations that keep the nearby atoms within 0.07 Å (0.2 Å in a flexible network, if its bonds match), and the main spins and their couplings within 15%, in HSE06 or on a mesh if one was run. Spins and tensors are averaged over it, since the supercell and its k-point often have less symmetry than the defect. Where they split like nuclei by more than that, the group found is too low. A shell is the nuclei of one element that lie about as far from the defect's middle and whose principal values match within about 5% of the largest, by symmetry or by chance. Its values are their mean, and its place, neighbours and axis are those of one of them. Only the defect's own atoms, those with the most spin and the most strongly coupled are given, and none that lies nearly as close to the defect's image in the next cell. The values are for one frozen structure, whose spin can be gathered on fewer atoms than ESR finds. A real centre that hops or tunnels between like distortions shows their average, and one on another of the host's sites may differ.", "approximate_point_group": "Cs", "shells": [{"nucleus": "¹⁹F", "count": 1, "role": "the defect's own", "place_Å": "0.67 -0.37 -0.41", "from_the_nearest_atom_with_the_most_spin_Å": 2.39, "neighbours": "1 Be at 1.74 Å and 1 Ga at 2.05 Å", "spin_on_each_atom": {"HSE06": 0.131, "DD-PBE0": 0.13, "r²SCAN": 0.125, "PBEsol": 0.123, "PBEsol on the mesh": 0.123}, "spin_in_its_sphere_in_HSE06": {"s": 0.015, "p": 0.047}, "isotropic_a_MHz": {"HSE06": 1491, "DD-PBE0": 1467, "r²SCAN": 1399, "PBEsol": 1368, "PBEsol on the mesh": 1374}, "core's_part_of_a_in_HSE06_MHz": -50.7, "axial_b_MHz": {"HSE06": 126, "DD-PBE0": 125, "r²SCAN": 125, "PBEsol": 116, "PBEsol on the mesh": 116}, "principal_values_in_HSE06_MHz": [1742, 1371, 1359], "axis_of_b_in_HSE06": "0.83 -0.48 0.29"}, {"nucleus": "⁹Be", "count": 1, "role": "the defect's own", "place_Å": "-0.67 0.37 0.41", "from_the_nearest_atom_with_the_most_spin_Å": 3.5, "neighbours": "1 F at 1.74 Å and 3 N at 1.75 to 1.80 Å", "spin_on_each_atom": {"HSE06": 0.005, "DD-PBE0": 0.005, "r²SCAN": 0.004, "PBEsol": 0.006, "PBEsol on the mesh": 0.006}, "spin_in_its_sphere_in_HSE06": {"p": 0.003}, "isotropic_a_MHz": {"HSE06": -0.1, "DD-PBE0": -0.13, "r²SCAN": -0.06, "PBEsol": -0.2, "PBEsol on the mesh": -0.23}, "axial_b_MHz": {"HSE06": -0.36, "DD-PBE0": -0.36, "r²SCAN": -0.35, "PBEsol": -0.35, "PBEsol on the mesh": -0.35}, "principal_values_in_HSE06_MHz": [-0.82, 0.28, 0.22], "axis_of_b_in_HSE06": "0.83 -0.48 -0.27", "quadrupole_coupling_eQVzz/h_MHz": {"HSE06": 1.23, "DD-PBE0": 1.23, "r²SCAN": 1.19, "PBEsol": 1.19, "PBEsol on the mesh": 1.19}, "η_in_HSE06": 0.28}, {"nucleus": "⁶⁹Ga", "count": 2, "role": "the one with the most spin in HSE06", "place_Å": "2.83 0.20 0.44", "neighbours": "3 N at 1.93 to 1.94 Å", "spin_on_each_atom": {"HSE06": 0.22, "DD-PBE0": 0.214, "r²SCAN": 0.213, "PBEsol": 0.191, "PBEsol on the mesh": 0.192}, "spin_in_its_sphere_in_HSE06": {"s": 0.046, "p": 0.08, "d": 0.006}, "isotropic_a_MHz": {"HSE06": 875, "DD-PBE0": 867, "r²SCAN": 927, "PBEsol": 825, "PBEsol on the mesh": 834}, "axial_b_MHz": {"HSE06": 51.9, "DD-PBE0": 51.1, "r²SCAN": 51.2, "PBEsol": 46.1, "PBEsol on the mesh": 46.0}, "principal_values_in_HSE06_MHz": [979, 825, 822], "axis_of_b_in_HSE06": "0.72 0.64 0.26", "quadrupole_coupling_eQVzz/h_MHz": {"HSE06": 52.1, "DD-PBE0": 52.3, "r²SCAN": 51.5, "PBEsol": 52.7, "PBEsol on the mesh": 52.7}, "η_in_HSE06": 0.13}, {"nucleus": "⁶⁹Ga", "count": 2, "place_Å": "5.96 0.24 0.39", "from_the_nearest_atom_with_the_most_spin_Å": 3.13, "neighbours": "4 N at 1.94 to 1.95 Å", "spin_on_each_atom": {"HSE06": 0.009, "DD-PBE0": 0.009, "r²SCAN": 0.01, "PBEsol": 0.01, "PBEsol on the mesh": 0.01}, "spin_in_its_sphere_in_HSE06": {"s": 0.004, "p": 0.004, "d": 0.002}, "isotropic_a_MHz": {"HSE06": 67.3, "DD-PBE0": 69.6, "r²SCAN": 74.8, "PBEsol": 76.7, "PBEsol on the mesh": 77.3}, "axial_b_MHz": {"HSE06": 3.48, "DD-PBE0": 3.49, "r²SCAN": 3.62, "PBEsol": 3.29, "PBEsol on the mesh": 3.3}, "principal_values_in_HSE06_MHz": [74.3, 64.0, 63.7], "axis_of_b_in_HSE06": "0.61 0.63 0.47", "quadrupole_coupling_eQVzz/h_MHz": {"HSE06": -4.2, "DD-PBE0": -4.22, "r²SCAN": -4.23, "PBEsol": -4.31, "PBEsol on the mesh": -4.34}, "η_in_HSE06": 0.68}, {"nucleus": "⁶⁹Ga", "count": 2, "place_Å": "2.73 2.09 2.99", "from_the_nearest_atom_with_the_most_spin_Å": 3.17, "neighbours": "4 N at 1.94 to 1.95 Å", "spin_on_each_atom": {"HSE06": 0.005, "DD-PBE0": 0.005, "r²SCAN": 0.006, "PBEsol": 0.006, "PBEsol on the mesh": 0.006}, "spin_in_its_sphere_in_HSE06": {"s": 0.002, "p": 0.003, "d": 0.001}, "isotropic_a_MHz": {"HSE06": 28.7, "DD-PBE0": 29.7, "r²SCAN": 33.4, "PBEsol": 32.8, "PBEsol on the mesh": 32.3}, "axial_b_MHz": {"HSE06": 2.15, "DD-PBE0": 2.17, "r²SCAN": 2.29, "PBEsol": 2.1, "PBEsol on the mesh": 2.06}, "principal_values_in_HSE06_MHz": [33.0, 26.7, 26.5], "axis_of_b_in_HSE06": "-0.17 0.99 -0.01", "quadrupole_coupling_eQVzz/h_MHz": {"HSE06": -3.47, "DD-PBE0": -3.46, "r²SCAN": -3.41, "PBEsol": -3.43, "PBEsol on the mesh": -3.45}, "η_in_HSE06": 0.66}, {"nucleus": "¹⁴N", "count": 2, "place_Å": "4.38 -0.70 -0.26", "from_the_nearest_atom_with_the_most_spin_Å": 1.93, "neighbours": "4 Ga at 1.93 to 1.95 Å", "spin_on_each_atom": {"HSE06": 0.065, "DD-PBE0": 0.065, "r²SCAN": 0.066, "PBEsol": 0.061, "PBEsol on the mesh": 0.061}, "spin_in_its_sphere_in_HSE06": {"s": 0.009, "p": 0.037}, "isotropic_a_MHz": {"HSE06": 25.6, "DD-PBE0": 25.2, "r²SCAN": 27.5, "PBEsol": 23.2, "PBEsol on the mesh": 23.4}, "core's_part_of_a_in_HSE06_MHz": -2.43, "axial_b_MHz": {"HSE06": 2.86, "DD-PBE0": 2.86, "r²SCAN": 2.97, "PBEsol": 2.63, "PBEsol on the mesh": 2.62}, "principal_values_in_HSE06_MHz": [31.4, 22.8, 22.7], "axis_of_b_in_HSE06": "0.98 0.02 -0.17", "quadrupole_coupling_eQVzz/h_MHz": {"HSE06": 0.2, "DD-PBE0": 0.21, "r²SCAN": 0.23, "PBEsol": 0.26, "PBEsol on the mesh": 0.27}, "η_in_HSE06": 0.96}, {"nucleus": "⁶⁹Ga", "count": 1, "place_Å": "1.11 -0.66 -2.40", "from_the_nearest_atom_with_the_most_spin_Å": 3.43, "neighbours": "3 N at 1.89 to 1.91 Å and 1 F at 2.05 Å", "spin_on_each_atom": {"HSE06": 0.022, "DD-PBE0": 0.022, "r²SCAN": 0.018, "PBEsol": 0.024, "PBEsol on the mesh": 0.024}, "spin_in_its_sphere_in_HSE06": {"s": 0.001, "p": 0.008, "d": 0.001}, "isotropic_a_MHz": {"HSE06": 17.6, "DD-PBE0": 21.4, "r²SCAN": 27.6, "PBEsol": 38.5, "PBEsol on the mesh": 38.2}, "axial_b_MHz": {"HSE06": 5.88, "DD-PBE0": 6.08, "r²SCAN": 5.25, "PBEsol": 6.61, "PBEsol on the mesh": 6.56}, "principal_values_in_HSE06_MHz": [29.4, 12.0, 11.5], "axis_of_b_in_HSE06": "0.10 -0.06 0.99", "quadrupole_coupling_eQVzz/h_MHz": {"HSE06": 74.7, "DD-PBE0": 74.2, "r²SCAN": 73.7, "PBEsol": 71.8, "PBEsol on the mesh": 71.8}, "η_in_HSE06": 0.14}, {"nucleus": "¹⁴N", "count": 2, "place_Å": "2.74 0.24 2.37", "from_the_nearest_atom_with_the_most_spin_Å": 1.93, "neighbours": "4 Ga at 1.93 to 1.95 Å", "spin_on_each_atom": {"HSE06": 0.046, "DD-PBE0": 0.046, "r²SCAN": 0.047, "PBEsol": 0.044, "PBEsol on the mesh": 0.045}, "spin_in_its_sphere_in_HSE06": {"s": 0.006, "p": 0.026}, "isotropic_a_MHz": {"HSE06": 18.8, "DD-PBE0": 18.6, "r²SCAN": 20.4, "PBEsol": 17.6, "PBEsol on the mesh": 17.6}, "core's_part_of_a_in_HSE06_MHz": -1.68, "axial_b_MHz": {"HSE06": 2.06, "DD-PBE0": 2.06, "r²SCAN": 2.16, "PBEsol": 1.89, "PBEsol on the mesh": 1.92}, "principal_values_in_HSE06_MHz": [22.9, 16.8, 16.6], "axis_of_b_in_HSE06": "0.35 0.37 0.86", "quadrupole_coupling_eQVzz/h_MHz": {"HSE06": 0.4, "DD-PBE0": 0.4, "r²SCAN": 0.41, "PBEsol": 0.43, "PBEsol on the mesh": 0.43}, "η_in_HSE06": 0.79}], "agreement_between_methods": {"about": "Each is against HSE06. The overlap is 1 − Σ|s − s′|/Σ(|s| + |s′|) over all atoms, and is 1 where their spins are the same. The counts and the mean are over the shells above that have a principal value of 5 MHz or more in HSE06, and the mean is of the changes' sizes, in the principal value whose axis lies nearest to that of HSE06's largest.", "DD-PBE0": {"overlap_of_the_atoms'_spins": 0.99, "shells_with_the_same_sign_of_a": "7 of 7", "same_strongest_shell": true, "mean_change_in_the_largest_principal_value_percent": 4}, "r²SCAN": {"overlap_of_the_atoms'_spins": 0.97, "shells_with_the_same_sign_of_a": "7 of 7", "same_strongest_shell": true, "mean_change_in_the_largest_principal_value_percent": 11}, "PBEsol": {"overlap_of_the_atoms'_spins": 0.93, "shells_with_the_same_sign_of_a": "7 of 7", "same_strongest_shell": true, "mean_change_in_the_largest_principal_value_percent": 19}}, "host_crystal": {"space_group": "P6_3mc", "primitive_cell_Å": ["3.1839 0.0000 0.0000", "-1.5920 2.7574 0.0000", "0.0000 0.0000 5.1846"], "supercell_matrix": [[3, -1, 1], [-2, -3, 2], [1, -2, -2]], "nearest_image_Å": 12.6}, "run_times": ["a rough start in PBEsol or PBEsol+U, an HSE06 relaxation, and the couplings in HSE06 and then in the three other methods, and in PBEsol on a mesh, in VASP (156 atoms): 27,250 s on 32 vCPUs (AMD EPYC)."]}